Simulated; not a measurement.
{"material": "amorphous SiO₂/largely crystalline HfO₂ with an oxide layer of Ac, at 3.6×10¹⁴ cations/cm²", "family": "thinner and thicker dipole layers between amorphous silica and largely crystalline hafnia", "design": {"dopant": "Ac", "codopant": null, "share": 50, "cations": 4}, "added_cations_1e14_per_cm2": {"Ac": 3.63}, "method": "Learned potentials made this structure. NEP89 quenched the two films, and PET-MAD relaxed them, and then, with every mass set to 25 u, melted the middle of the stack at 5000 K, held it at 3200 K for 4.5 ps, cooled it to 1400 K in 9 ps and then to 100 K, and relaxed it. r²SCAN at 500 eV (PAW, Γ point, dipole correction) then relaxed it for up to 12 steps, towards 0.12 eV/Å. Atoms tagged 0 stayed where the potentials put them, and those tagged 2 moved as one body. The undoped stacks' and crystalline oxides' values were calculated beforehand in the DFT code, with the same PAW files. A threshold shift is the vacuum step of a blank, which is the same stack with a layer of HfO₂, less this stack's. The blank's layer has as many cations as this one. What HSE06 adds to the blank is taken from a blank with eight. No cell was tested for whether bonds still join the silica to the hafnia.", "check_against_measurements": "At this dose the method failed its check. With La, Al and Y, mean shifts from the blank were 0.165 V off, where predicting no shift gives 0.166, though the three came out in the measured order. From the stack with no layer, which wasn't the check's zero, they were 0.05 V off. The measured values were interpolated or scaled from other doses, and the other elements and quantities are unchecked at this one. No measured shift was compared for Ac.", "limits": "There is no silicon channel, gate metal or fixed charge, and the layer was put at the interface by hand. The potentials have no explicit long-range electrostatics. PET-MAD's energies favour large dipoles more than r²SCAN's do, so it probably exaggerates differences between layers. The slab's free faces can set its gap. The melt's height is fixed by an assumed volume for each oxide, which the added thickness mostly repeats.", "note": "This is one small glass. Its step scatters from glass to glass by 0.6 to 1.2 V, depending on the layer, so only the mean of many is a prediction. A state's shares are as the DFT code divides it among the atoms, and another division would give other shares.", "zero_of_the_shifts": "The blank only adds HfO₂ to HfO₂, which should shift nothing, yet its vacuum step lies 0.21 ± 0.05 V from that of the stack with no layer, for an unknown cause. So the zero of these shifts is unsure by about that much, and those from the blank were mostly more negative than the measured ones.", "threshold_shift_of_all_cells_V": {"mean": -0.321, "standard_error": 0.074, "cells": 128, "mean_from_the_stack_with_no_layer": -0.108}, "r2SCAN": {"vacuum_step_hafnia_less_silica_eV": -1.655, "slab_gap_eV": 3.963, "highest_filled_state_shares": {"O": 0.94, "Si": 0.03, "Hf": 0.01, "Ac": 0.02}, "lowest_empty_state_shares": {"O": 0.39, "Si": 0.0, "Hf": 0.61, "Ac": 0.0}, "threshold_shift_V": -0.661, "largest_force_left_eV_per_angstrom": 0.085, "dopants": {"Ac": {"effective_coordination_number": 5.51, "oxygen_bond_angstrom": 2.532, "share_of_its_oxygens_on_Si": 0.67, "share_of_its_oxygens_on_Hf": 0.67}}, "Si_O_Si_bridges": 41, "oxygens_on_one_Si": 14, "O_O_bonds": 0}, "structure_from_the_learned_potentials": {"cell_angstrom": [10.5, 10.5, 28.0], "elements": "O O Si O Si O O O O O Si Si O O O O O O O Si O O Si O O O O O Si O O O O Si O Si O Si O O Si O O O Si O O O Si O Si Si Si Si Si O O O O O O O O O Si Si Si Si O Si O Si Hf O O O Hf Hf O O O O O O Hf Hf O O O O O O O O O O O O O O O Hf Hf O O Hf Hf O O Hf Hf O O O Hf O O Hf Hf Hf O Hf O O O O O Hf O O Hf Hf O Hf O O O O Hf Hf O O Hf Hf Ac O O O O Ac O O Ac Ac", "tags": "0001001101111000001110110011010100000101011001001011111111001111100000001122122121212221211112212222221121111222212211221121211222112111121211121111111111", "positions_angstrom": [[3.497, 2.172, 6.234], [4.709, 10.22, 8.561], [0.591, 2.062, 8.596], [7.52, 2.596, 9.32], [2.102, 1.363, 6.244], [1.678, 7.81, 5.136], [0.757, 2.041, 10.176], [1.621, 1.194, 12.424], [9.574, 1.588, 8.252], [8.584, 0.459, 10.468], [6.968, 4.052, 9.746], [9.242, 5.345, 11.599], [5.875, 3.81, 10.898], [1.025, 2.388, 5.579], [9.637, 4.157, 6.327], [4.038, 8.484, 5.788], [7.383, 0.137, 8.203], [5.687, 0.768, 6.394], [4.394, 8.2, 11.066], [1.334, 0.938, 14.018], [10.139, 6.249, 10.5], [10.448, 8.305, 8.869], [4.404, 1.014, 9.561], [8.09, 4.914, 10.535], [1.365, 6.654, 7.517], [8.922, 6.267, 7.948], [8.571, 8.293, 10.224], [2.286, 7.735, 9.796], [2.509, 8.99, 5.894], [9.278, 9.423, 12.531], [2.26, 10.498, 5.369], [2.906, 0.637, 10.123], [4.19, 7.248, 8.165], [8.236, 1.189, 9.071], [9.948, 6.637, 5.602], [6.011, 10.142, 7.536], [7.526, 5.428, 5.907], [3.872, 7.323, 9.756], [5.747, 3.474, 6.309], [2.952, 6.578, 12.824], [4.978, 2.168, 6.849], [8.395, 5.894, 15.343], [9.944, 4.239, 12.495], [4.911, 2.234, 8.492], [9.001, 5.64, 6.456], [5.524, 6.75, 13.054], [5.216, 6.1, 6.269], [1.629, 1.094, 7.793], [9.31, 9.608, 10.939], [0.963, 3.523, 7.956], [4.361, 6.75, 11.996], [9.402, 7.144, 9.312], [5.32, 2.685, 11.929], [1.492, 0.802, 10.899], [8.643, 7.005, 14.217], [4.199, 5.923, 10.541], [1.726, 2.344, 14.73], [0.514, 9.934, 10.798], [6.573, 4.87, 8.362], [2.074, 9.091, 7.447], [3.995, 3.213, 12.614], [5.2, 1.337, 10.948], [6.396, 2.385, 13.184], [6.999, 0.122, 14.408], [6.46, 1.65, 14.652], [6.244, 4.941, 6.755], [4.938, 7.596, 6.797], [1.471, 7.997, 8.442], [6.199, 8.6, 7.069], [1.042, 6.544, 5.918], [1.518, 5.007, 5.634], [0.704, 3.779, 6.354], [9.747, 9.017, 18.563], [4.956, 2.574, 18.422], [6.368, 6.395, 21.048], [9.868, 3.872, 20.859], [6.358, 3.886, 18.816], [8.118, 5.28, 21.341], [8.114, 9.159, 22.794], [8.218, 10.364, 19.138], [6.368, 3.87, 20.857], [8.164, 5.09, 19.178], [2.868, 6.394, 21.05], [9.146, 9.89, 16.677], [4.617, 5.28, 21.34], [1.116, 0.032, 21.326], [8.121, 6.72, 22.861], [6.339, 0.112, 17.305], [9.867, 1.151, 21.04], [2.638, 1.827, 17.839], [8.025, 7.836, 18.811], [9.693, 4.797, 17.177], [4.584, 5.006, 19.251], [4.615, 9.16, 22.798], [4.618, 6.719, 22.864], [1.118, 4.564, 18.98], [6.365, 9.123, 20.845], [4.616, 3.906, 22.81], [9.868, 6.397, 21.039], [4.615, 1.464, 22.855], [9.868, 9.126, 20.843], [6.368, 7.869, 22.431], [4.552, 6.345, 17.529], [4.55, 10.37, 19.193], [2.868, 9.12, 20.844], [8.102, 6.328, 17.405], [9.702, 3.581, 18.73], [9.965, 2.111, 17.446], [7.65, 2.236, 15.657], [1.116, 5.28, 21.339], [9.868, 7.868, 22.426], [1.118, 3.906, 22.811], [1.117, 1.463, 22.857], [1.921, 9.926, 14.207], [2.868, 7.869, 22.431], [2.867, 1.147, 21.039], [3.638, 9.62, 16.864], [4.368, 0.955, 17.245], [9.868, 2.613, 22.438], [6.367, 2.612, 22.437], [10.185, 0.876, 14.303], [8.883, 9.81, 14.535], [8.116, 3.906, 22.813], [1.122, 5.285, 15.299], [2.866, 3.87, 20.855], [4.697, 7.816, 18.961], [9.988, 7.936, 14.544], [4.616, 0.031, 21.325], [1.113, 6.719, 22.861], [6.367, 1.147, 21.042], [8.19, 1.1, 17.385], [3.044, 3.498, 18.728], [8.117, 1.464, 22.859], [2.971, 8.99, 18.667], [1.083, 9.768, 19.032], [6.339, 5.155, 17.287], [2.476, 7.173, 17.896], [1.116, 9.158, 22.797], [1.104, 5.833, 17.203], [8.117, 0.034, 21.325], [6.296, 7.684, 16.987], [4.174, 6.528, 15.608], [6.324, 9.03, 18.641], [2.867, 2.613, 22.435], [9.884, 3.528, 14.815], [3.065, 4.7, 17.151], [10.156, 7.284, 17.571], [7.553, 8.18, 14.415], [7.858, 2.551, 18.785], [3.28, 4.366, 14.511], [8.745, 6.473, 12.696], [5.016, 1.708, 15.423], [1.187, 8.145, 12.831], [5.224, 8.432, 14.793]]}, "structure_after_r2SCAN": {"cell_angstrom": [10.5, 10.5, 28.0], "elements": "O O Si O Si O O O O O Si Si O O O O O O O Si O O Si O O O O O Si O O O O Si O Si O Si O O Si O O O Si O O O Si O Si Si Si Si Si O O O O O O O O O Si Si Si Si O Si O Si Hf O O O Hf Hf O O O O O O Hf Hf O O O O O O O O O O O O O O O Hf Hf O O Hf Hf O O Hf Hf O O O Hf O O Hf Hf Hf O Hf O O O O O Hf O O Hf Hf O Hf O O O O Hf Hf O O Hf Hf Ac O O O O Ac O O Ac Ac", "tags": "0001001101111000001110110011010100000101011001001011111111001111100000001122122121212221211112212222221121111222212211221121211222112111121211121111111111", "positions_angstrom": [[3.497, 2.172, 6.234], [4.709, 10.22, 8.561], [0.591, 2.062, 8.596], [7.51, 2.583, 9.267], [2.102, 1.363, 6.244], [1.678, 7.81, 5.136], [0.786, 2.044, 10.169], [1.613, 1.089, 12.394], [9.574, 1.588, 8.252], [8.596, 0.434, 10.455], [6.979, 4.031, 9.714], [9.34, 5.211, 11.442], [5.95, 3.759, 10.911], [1.025, 2.388, 5.579], [9.637, 4.157, 6.327], [4.038, 8.484, 5.788], [7.383, 0.137, 8.203], [5.687, 0.768, 6.394], [4.477, 7.976, 11.065], [1.3, 0.723, 13.958], [10.214, 6.208, 10.403], [10.448, 8.305, 8.869], [4.431, 1.002, 9.544], [8.152, 4.89, 10.399], [1.365, 6.654, 7.517], [8.922, 6.267, 7.948], [8.532, 8.254, 10.14], [2.296, 7.716, 9.795], [2.509, 8.99, 5.894], [9.363, 9.234, 12.393], [2.26, 10.498, 5.369], [2.948, 0.658, 10.128], [4.19, 7.248, 8.165], [8.236, 1.189, 9.071], [9.948, 6.637, 5.602], [6.011, 10.142, 7.536], [7.526, 5.428, 5.907], [3.861, 7.215, 9.737], [5.747, 3.474, 6.309], [3.002, 6.368, 12.714], [4.978, 2.168, 6.849], [8.425, 5.603, 15.141], [10.021, 4.042, 12.253], [4.911, 2.234, 8.492], [9.001, 5.64, 6.456], [5.592, 6.294, 12.895], [5.216, 6.1, 6.269], [1.629, 1.094, 7.793], [9.344, 9.56, 10.83], [0.963, 3.523, 7.956], [4.41, 6.446, 11.879], [9.402, 7.126, 9.284], [5.4, 2.547, 11.849], [1.505, 0.778, 10.861], [8.702, 6.768, 14.081], [4.128, 5.739, 10.384], [1.681, 2.103, 14.713], [0.531, 9.928, 10.676], [6.573, 4.87, 8.362], [2.074, 9.091, 7.447], [3.998, 2.964, 12.422], [5.355, 1.219, 10.856], [6.444, 2.232, 13.111], [7.071, -0.136, 14.158], [6.467, 1.342, 14.488], [6.244, 4.941, 6.755], [4.938, 7.596, 6.797], [1.471, 7.997, 8.442], [6.199, 8.6, 7.069], [1.042, 6.544, 5.918], [1.518, 5.007, 5.634], [0.704, 3.779, 6.354], [9.735, 8.598, 18.31], [4.949, 2.154, 18.095], [6.348, 5.891, 20.79], [9.848, 3.368, 20.6], [6.338, 3.449, 18.545], [8.098, 4.776, 21.082], [8.093, 8.655, 22.536], [8.169, 9.915, 18.913], [6.348, 3.366, 20.598], [8.132, 4.649, 18.939], [2.847, 5.89, 20.791], [9.164, 9.521, 16.501], [4.597, 4.776, 21.082], [1.096, -0.472, 21.068], [8.1, 6.216, 22.602], [6.317, -0.346, 17.032], [9.846, 0.647, 20.782], [2.617, 1.364, 17.638], [8.019, 7.41, 18.589], [9.666, 4.365, 16.94], [4.575, 4.548, 19.004], [4.595, 8.656, 22.54], [4.597, 6.215, 22.605], [1.104, 4.11, 18.75], [6.344, 8.619, 20.586], [4.595, 3.402, 22.551], [9.847, 5.893, 20.78], [4.595, 0.96, 22.596], [9.848, 8.622, 20.584], [6.348, 7.365, 22.172], [4.55, 5.932, 17.288], [4.538, 9.925, 18.936], [2.847, 8.616, 20.586], [8.077, 5.92, 17.189], [9.685, 3.144, 18.483], [9.942, 1.656, 17.263], [7.569, 1.927, 15.576], [1.096, 4.776, 21.081], [9.848, 7.364, 22.167], [1.098, 3.402, 22.553], [1.096, 0.959, 22.598], [1.863, 9.709, 14.081], [2.847, 7.365, 22.173], [2.846, 0.643, 20.78], [3.615, 9.185, 16.609], [4.339, 0.52, 16.986], [9.847, 2.109, 22.18], [6.347, 2.109, 22.178], [10.138, 0.678, 14.188], [8.934, 9.542, 14.37], [8.096, 3.402, 22.554], [1.053, 5.031, 15.085], [2.845, 3.366, 20.597], [4.674, 7.383, 18.722], [10.028, 7.699, 14.414], [4.595, -0.473, 21.066], [1.092, 6.215, 22.602], [6.346, 0.643, 20.784], [8.151, 0.696, 17.193], [3.026, 3.063, 18.449], [8.097, 0.96, 22.6], [2.942, 8.55, 18.403], [1.068, 9.334, 18.821], [6.33, 4.728, 17.027], [2.45, 6.75, 17.676], [1.096, 8.655, 22.538], [1.074, 5.431, 16.985], [8.097, -0.47, 21.067], [6.304, 7.255, 16.774], [4.144, 6.235, 15.424], [6.31, 8.59, 18.384], [2.847, 2.109, 22.176], [9.817, 3.239, 14.589], [3.039, 4.289, 16.895], [10.138, 6.864, 17.37], [7.591, 7.915, 14.255], [7.835, 2.114, 18.596], [3.225, 4.152, 14.277], [8.856, 6.3, 12.555], [4.986, 1.245, 15.172], [1.192, 7.912, 12.619], [5.242, 8.141, 14.576]]}, "run_times": ["melt and quench of 2 cells with the learned potential PET-MAD, 64 runs (154 atoms): 1,925 to 4,629 s each on 4 vCPUs (AMD EPYC, Intel Xeon).", "r²SCAN relaxation, 128 runs (154 atoms): 229 to 1,231 s each on 16 vCPUs (AMD EPYC, Intel Xeon).", "HSE06 single point, 4 runs (154 atoms): 626 to 1,275 s each on 16 vCPUs (AMD EPYC)."]}